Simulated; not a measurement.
{"formula": "ZnS", "space_group": "P6_3mc", "property": "surface energy and band edges", "of": {"face": "(1 0 -1 1)", "terminations": ["Zn, with S at 0.12 Å, Zn2S2 at 0.31 Å, Zn at 0.49 Å, S at 0.62 Å, Zn2S2 at 0.80 Å and Zn3S3 at 1.27 Å beneath it as cut", "Zn2S2, with S at 0.19 Å, Zn at 0.31 Å, Zn2S2 at 0.49 Å and Zn3S3 at 0.96 Å beneath it as cut"]}, "method": {"name": "r²SCAN on a slab", "program": "dft"}, "notes": ["The cut breaks 10.5 Zn–S (2.33 to 2.34 Å) bonds per nm², for the two new faces together.", "The slab's two sides differ, so its energy and stress are their means, and any pair of numbers is in the order of the terminations.", "The slab is bare and stoichiometric. A learned potential (PET-OMat) chose its cut.", "The remaining notes are on the crystal's structure and ground state.", "The gap in r²SCAN is typically 20 to 30% too narrow, by our tests."], "caution": "Some of these results are doubtful; see the notes after them.", "values": {"mean_surface_energy_J_per_m2": null, "ionisation_energy_eV": null, "electron_affinity_eV": null}, "structure": {"cell": {"a": 3.811, "c": 62.244}, "sites": [["Zn", "2a", 0, 0, 0], ["Zn", "2a", 0, 0, 0.15], ["Zn", "2a", 0, 0, 0.2999], ["Zn", "2b", "1/3", "2/3", 0.05], ["Zn", "2b", "1/3", "2/3", 0.1999], ["Zn", "2b", "1/3", "2/3", 0.3499], ["Zn", "2b", "1/3", "2/3", 0.45], ["Zn", "2b", "1/3", "2/3", 0.6], ["Zn", "2b", "1/3", "2/3", 0.7499], ["Zn", "2b", "1/3", "2/3", 0.9], ["S", "2a", 0, 0, 0.0375], ["S", "2a", 0, 0, 0.1874], ["S", "2a", 0, 0, 0.3374], ["S", "2b", "1/3", "2/3", 0.0875], ["S", "2b", "1/3", "2/3", 0.2374], ["S", "2b", "1/3", "2/3", 0.3874], ["S", "2b", "1/3", "2/3", 0.4875], ["S", "2b", "1/3", "2/3", 0.6375], ["S", "2b", "1/3", "2/3", 0.7874], ["S", "2b", "1/3", "2/3", 0.9375]], "relaxed_in": "r²SCAN", "starting_structure": "a calculated one from the Materials Project", "slab": {"atoms": 240, "thickness_A": 19.8, "surface_cell": {"a": 3.81, "b": 62.36, "gamma": 88.2}}}, "ground_state": {"method": "r²SCAN", "program": "dft", "energy_above_hull_meV_per_atom": 0, "magnetic_order": "none"}, "notes_on_the_results": {"notes": ["As cut, the slab has an electric field inside, from a polar cut or from charge that passes between its sides, and it wasn't relaxed. Another termination of this face needn't have one. Such a field tilts a slab's levels, and makes its energy depend on its thickness. So its figures are unreliable, and none is given as a value."], "on_the_method": {"known_error": "None applies, since it gives no value."}}, "run_times": {"this_property": ["The learned potential PET-OMat, first guess at the structure, which DFT may not use (40 atoms): 10 s on 4 vCPUs (AMD EPYC).", "The learned potential PET-OMat, screening and relaxations of candidate slabs, 8 runs: from 8 s (at most 128 atoms) to 4.1 min (at most 200 atoms, 4 faces) on 16 vCPUs, summing to 14 min.", "r²SCAN single point, 22 runs: from 28 s (40 atoms, 48 k-points) to 21 min (240 atoms, 6 k-points, cell with vacuum) on 16 vCPUs (AMD EPYC), summing to 2.7 h.", "r²SCAN single point, 7 runs (240 atoms, 15 k-points, cell with vacuum): 12 to 27 min each on 32 vCPUs, summing to 2.3 h.", "r²SCAN relaxation in a fixed cell, 4 runs (cell with vacuum): from 3.7 min (160 atoms, 5 k-points, 6 steps) to 11 min (240 atoms, 6 k-points, 5 steps) on 16 vCPUs (AMD EPYC), summing to 27 min.", "r²SCAN single point with band energies, 2 runs (240 atoms, 8 k-points, bands at 15 k-points, cell with vacuum): 11 to 14 min each on 32 vCPUs (AMD EPYC).", "r²SCAN single point with band energies (40 atoms, 36 k-points, bands at 1 k-point): 34 s on 4 vCPUs (AMD EPYC).", "HSE06 single point (40 atoms, 36 k-points): 64 s on 32 vCPUs (AMD EPYC).", "HSE06 single point, out of memory, 2 runs (160 atoms, 5 k-points, cell with vacuum): 63 to 81 s each on 16 vCPUs (AMD EPYC).", "Together these used 143 vCPU-hours.", "These runs were for 8 cuts of its faces together."]}}